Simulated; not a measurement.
{"formula": "Mn3(SeO3)3·H2O", "space_group": "P-1", "property": "a calculation that gave no result", "of": {"calculation": "Bader's analysis"}, "method": {"name": "Bader's analysis, for the crystal as relaxed in r²SCAN+U (U = 1.7 eV on Mn)", "program": "dft"}, "notes": ["The remaining notes are on the crystal's structure and ground state.", "In our tests on oxides of divalent Mn or Ni, the gap in r²SCAN with a U was mostly too narrow, by up to 1.8 eV.", "r²SCAN+U can choose the wrong magnetic order, or give one to a crystal that really has none."], "structure": {"cell": {"a": 8.317, "b": 8.334, "c": 9.012, "alpha": 65.57, "beta": 68.66, "gamma": 68}, "sites": [["Mn", "1a", 0, 0, 0], ["Mn", "1h", 0.5, 0.5, 0.5], ["Mn", "2i", 0.0358, 0.6569, 0.7984], ["Mn", "2i", 0.1705, 0.304, 0.578], ["H", "2i", 0.1364, 0.9687, 0.2959], ["H", "2i", 0.1946, 0.0465, 0.396], ["Se", "2i", 0.2115, 0.5744, 0.2182], ["Se", "2i", 0.3312, 0.8367, 0.6891], ["Se", "2i", 0.3364, 0.2184, 0.8984], ["O", "2i", 0.0574, 0.4449, 0.3353], ["O", "2i", 0.0662, 0.7767, 0.2387], ["O", "2i", 0.1457, 0.8185, 0.8559], ["O", "2i", 0.1525, 0.0779, 0.2959], ["O", "2i", 0.1551, 0.3856, 0.9584], ["O", "2i", 0.2518, 0.0457, 0.946], ["O", "2i", 0.2675, 0.0474, 0.5513], ["O", "2i", 0.2939, 0.7028, 0.6097], ["O", "2i", 0.3195, 0.497, 0.3717], ["O", "2i", 0.3579, 0.3053, 0.6844]], "relaxed_in": "r²SCAN+U (U = 1.7 eV on Mn)", "starting_structure": "a measured one from the Crystallography Open Database"}, "ground_state": {"method": "r²SCAN+U", "program": "dft", "energy_above_hull_meV_per_atom": 0, "magnetic_order": "antiferromagnetic"}, "notes_on_the_results": {"notes": ["The DFT code has no result, since this run didn't finish."]}, "run_times": {"this_calculation": ["r²SCAN+U single point with Bader charges, stopped by an error, 3 runs (72 atoms, 48 k-points, spin-polarised): 7.8 to 19 min each on 32 vCPUs, summing to 36 min."]}}